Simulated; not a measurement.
{"formula": "BaMg2In", "space_group": "P4/nmm", "property": "optical response and colour of a metal", "method": {"name": "r²SCAN", "program": "dft", "known_error": "In our tests on 21 metals, its reflectance near 633 nm missed the measured one by 4 percentage points in the median, but by 19 to 28 in copper, TiN and AuAl₂, and in an earlier test by 38 in VN."}, "notes": ["The spectrum is that of independent particles, without local fields or spin–orbit coupling. The free electrons' damping isn't calculated, but taken as 0.1 eV. The transitions between bands are smeared by 0.1 eV, and their lifetimes, which would smooth peaks and dips, are left out.", "A reflectance is a flat surface's at normal incidence, and the colour is that of its mirror reflection in daylight. They and ε are means over polarisations. The film is free-standing and has that mean ε, and the sunlight is AM1.5G. The sphere is far smaller than the wavelength, and a value for a range is a mean over photon energy.", "The lowest plasmon is taken as the first energy at which ε₁ rises through zero with an ε₂ under 2, or under 5 if that zero is sharp. The strongest peak of energy loss can lie far higher. Over 8 eV ε₁ often grazes zero, so the plasmon can be many eV wide, and another zero could have counted. Its energy hasn't been tested against measurement."], "structure": {"origin_choice": 2, "cell": {"a": 4.807, "c": 11.394}, "sites": [["Ba", "2c", 0.25, 0.25, 0.2582], ["Mg", "2a", 0.75, 0.25, 0], ["Mg", "2c", 0.25, 0.25, 0.5778], ["In", "2c", 0.25, 0.25, 0.846]], "relaxed_in": "r²SCAN", "starting_structure": "a calculated one from the Alexandria database"}, "values": {"unscreened_plasma_energy_of_free_electrons_eV": 3.34, "least_unscreened_plasma_energy_over_polarisations_eV": 2.39, "polarisation_of_plasmon_and_onset": "across c", "lowest_plasmon_eV": 9.72, "interband_onset_eV": null, "reflectance_percent": {"450 nm": 56, "550 nm": 61, "633 nm": 66, "650 nm": 64}, "permittivity_at_633_nm": {"ε1": -11, "ε2": 20}, "interband_ε2": {"0.5 eV": 22, "0.75 eV": 34, "1 eV": 40, "1.25 eV": 28, "1.5 eV": 29, "2 eV": 18, "3 eV": 8.0, "5 eV": 2.4}, "plasmonic_quality_−ε1/ε2_at_633_nm": 0.57, "colour_CIELAB": {"L*": 83, "a*": 1, "b*": 5, "C*": 6}, "sunlight_absorbed_by_an_opaque_piece_percent": 38, "daylight_through_a_10_nm_film_percent": 30, "width_of_hyperbolic_range_eV": 0.0, "absorption_of_a_small_sphere_in_water_um2_per_um3": {"400 to 700 nm": 24, "700 to 1350 nm": 5.1}, "mean_interband_ε2_from_800_to_2500_nm": 32}, "ground_state": {"method": "r²SCAN", "program": "dft", "energy_above_hull_meV_per_atom": 94, "magnetic_order": "none"}, "notes_on_the_results": {"notes": ["The free electrons' plasma energy is 3.34 eV (3.7 across c and 2.4 along c). The plasmon is given for light polarised across c, where the crystal conducts best. That polarisation's ε₁ first rises through zero at 0.61 eV, but with an ε₂ of 27 that is too damped to count as a plasmon. The lowest zero that is sharp, or has little loss, is the plasmon at 9.72 eV.", "Up to 8 eV, the mean ε₂ of the transitions between bands has a local peak of 43 at 0.9 eV. For light polarised across c, the ε₂ of the transitions between bands is already over 1 at 0.3 eV, the lowest energy that is looked at, so no onset is given. A clear window, in which it stays under 1 just above the plasmon, is looked for only where the plasmon lies under 5 eV.", "At 633 nm, depending on the polarisation, it reflects 62% across c and 72% along c, a contrast of 9 points by the unrounded values.", "The absorption of a small sphere of it in water has no strong, clear peak between 0.5 and 5 eV, but rises to 203 μm² per μm³ by 5 eV. The sphere's plasmon needs ε₁ near −3.5 and a small ε₂.", "From 0.92 eV to 1.55 eV, ε₁ is negative for one polarisation and positive for another, and that is the widest of several such stretches. But to count as hyperbolic it has to be larger in size than ε₂ in both, and no such range is 0.05 eV wide. Within that stretch it comes nearest at 1.10 eV, where ε is −15 + 33i across c and 16 + 36i along c.", "The remaining notes are on the crystal's structure and ground state.", "Another structure of this formula, one from Alexandria in space group Cmcm, lies 36 meV per atom below the crystal."]}, "run_times": {"this_property": ["r²SCAN single point with independent-particle optics (8 atoms, 256 k-points, 128-point k-mesh for the optics, 127 bands, k·p interpolation between the k-points): 3.0 min on 4 vCPUs (Intel Xeon)."]}}